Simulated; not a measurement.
{"reaction": "SbH3 + H2O → SbH2(OH) + H2", "what": "Exchange of H in antimony trihydride with H2O, in the gas", "ligands": {"OH": "hydroxo"}, "about": "Each species is calculated as one uncharged molecule in vacuum, in its lowest form found, whatever its form in a real solid, liquid or vapour. Molecules are chosen to fill series, and some have never been made.", "series": ["Exchange of H in MH3 with H2O, in the gas", "Exchange of X in SbX3 with H2O, in the gas", "Exchange of H in SbH3 with a co-reactant, in the gas"], "method": {"program": "The DFT code, in Gaussian basis sets, with all electrons and scalar relativity (X2C).", "structures": "Shapes, conformers and spins were searched with the learned potential OrbMol-v2. The lowest few of each spin were then relaxed in PBE0-D3(BJ), which also gave the harmonic vibrations. That used x2c-TZVPPall on C and H, and the energies' basis on other atoms.", "energies": "Single points on those structures, each with a search for lower electronic states, in x2c-TZVPPall (quadruple zeta from K on) with added diffuse functions, and with no counterpoise correction. Open shells are unrestricted, and so is a singlet where that lowers it. Each species has the spin that is lowest in ωB97M-V, which is the main method. ωB97M(2) is a double hybrid.", "CCSD(T)": "On restricted Hartree–Fock orbitals, in x2c-TZVPPall, plus MP2's change on going to x2c-QZVPPall with added diffuse functions. Hf to Hg instead have cc-pwCVTZ-PP and cc-pwCVQZ-PP, with core potentials. The valence is correlated, with any shells just under it, and the rest is frozen. It isn't extrapolated to a complete basis.", "thermal_terms": "An ideal gas at 1 bar, of rigid rotors with PBE0-D3(BJ)'s unscaled harmonic vibrations. The entropy of modes under about 100 cm⁻¹ is damped by Grimme's formula. Only one conformer counts, so entropies and free energies of floppy molecules are rough. All the methods share these terms, and the spin–orbit shift.", "charges_and_bond_orders": "Intrinsic charges and spin populations come from the DFT code's own form of intrinsic atomic orbitals, and bond orders are Wiberg–Mayer indices in similar orbitals.", "spin_orbit_coupling": "Its shift is that of self-consistent two-component PBE0, in a triple-zeta basis with spin–orbit core potentials on heavy atoms. A light degenerate radical has its first-order lowering instead, and a free F, Cl or Br atom has its hydride's shift plus that lowering (an atom's from the DFT code's built-in PBE atom)."}, "check_against_measurements": "This reaction counts as unchecked, as the check had too few cases like it. On 30 measured exchange enthalpies (nearly all the mean, per ligand, of replacing all of a centre's halides, methyls or hydrides with HF or water), ωB97M-V is off by a mean of 5 kJ/mol (11%), and passes the marks that were set beforehand.", "check_of_the_search": "Of 139 random reactions that were searched again, with 2.5 times the effort and other random starts, 0 of 263 species and 2 of 32 saddles came out over 4 kJ/mol lower. The largest fall in a barrier was 41 kJ/mol (13%). The reaction enthalpies moved by a mean of 0.1 kJ/mol (0.04%). That leaves out 1 whose repeat hadn't ended.", "products_less_reactants": {"enthalpy_at_298_K_kJ_per_mol": {"ωB97M-V": 18.3, "PBE0-D3(BJ)": 24.5, "r²SCAN-D4": 13.0, "ωB97M(2)": 17.1, "CCSD(T)": 20.4}, "agreement": "The 5 values agree on its sign. They span 11 kJ/mol, or 63% of ωB97M-V's.", "its_parts_kJ_per_mol": {"ωB97M-V electronic energy": 27.9, "spin–orbit shift": 0.2, "PBE0-D3(BJ) zero-point energy": -10.6, "heating to 298 K": 0.8}, "PBE0-D3(BJ)_entropy_at_298_K_J_per_mol_K": -17, "ωB97M-V_Gibbs_energy_at_1_bar_kJ_per_mol": {"298 K": 23, "500 K": 26, "700 K": 27}, "D3(BJ)_dispersion's_part_of_PBE0's_value_kJ_per_mol": -1.6}, "barrier": {"path": "One step, in the reactant's spin, in which one molecule of the co-reactant binds to the centre, and passes a hydrogen to the leaving ligand's donor atom. No other mechanism was searched, and one may be faster. Any complex of the two reactants isn't calculated here. Where a Lewis acid meets a base such as NH3 or H2O, the barrier from their complex can be higher by 100 kJ/mol or more.", "search": "It's the lowest found in 16 tries with the learned potential OrbMol-v2, refined in PBE0-D3(BJ). It was followed downhill to both sides in PBE0-D3(BJ) too.", "check_against_measurements": "This kind of step is unchecked, as the check had no such case. A check on 9 measured activation energies (of β-hydride elimination from alkyls of B, Al and Ga, and of the decay of SiH4, Si2H6 and GeH4) missed its marks, as only 5 gave a saddle in PBE0. With ωB97M-V added for such saddles, 9 of the same cases give one, and ωB97M-V is off by a mean of 10 kJ/mol (6.3%), and most on Si2H6, whose saddle lies under its products. Its changes between like molecules are 83% off, and too few are clear for a verdict.", "from_the_separate_reactants_to_the_saddle_without_tunnelling": {"enthalpy_at_298_K_kJ_per_mol": {"ωB97M-V": 170.9, "PBE0-D3(BJ)": 160.1, "r²SCAN-D4": 150.5, "ωB97M(2)": 175.9, "CCSD(T)": 181.0}, "agreement": "The 5 values agree on its sign. They span 31 kJ/mol, or 18% of ωB97M-V's.", "its_parts_kJ_per_mol": {"ωB97M-V electronic energy": 180.5, "spin–orbit shift": 0.1, "PBE0-D3(BJ) zero-point energy": -2.8, "heating to 298 K": -6.9}, "PBE0-D3(BJ)_entropy_at_298_K_J_per_mol_K": -132, "ωB97M-V_Gibbs_energy_at_1_bar_kJ_per_mol": {"298 K": 210, "500 K": 237, "700 K": 264}, "D3(BJ)_dispersion's_part_of_PBE0's_value_kJ_per_mol": -5.4}, "saddle_in_PBE0-D3(BJ)": {"imaginary_wavenumber_cm⁻¹": 1357, "breaking": [{"bond": "O–H", "length_Å": 1.166, "order": 0.44}, {"bond": "Sb–H", "length_Å": 2.132, "order": 0.36}], "forming": [{"bond": "H–H", "length_Å": 1.08, "order": 0.38}, {"bond": "Sb–O", "length_Å": 2.181, "order": 0.45}], "moving_hydrogen's_intrinsic_charge_e": 0.27, "centre's_intrinsic_charge_e": 0.63, "atoms_Å": "Sb 0.000 0.000 0.000; H 1.675 0.094 -1.316; H -0.323 -1.379 -0.959; H -0.346 -0.929 1.439; O 2.005 -0.465 0.722; H 2.155 -0.264 -0.417; H 2.128 -1.384 0.985"}}, "rates": {"method": "Transition-state theory for this one path, with no tunnelling or recrossing, for a free precursor molecule in 100 Pa of the co-reactant. It's capped where the step or its reverse would outrun the collisions of hard spheres 5 Å across. Where the two bind by over about 90 kJ/mol, most of the precursor can be held as their complex, and reacts more slowly than this. It's the forward rate alone, in the high-pressure limit, so a small molecule at a reactor's pressure can be far slower, and a surface far faster. The rates aren't checked against measurements, and an error of 10 kJ/mol changes one 8-fold at 300 °C. The methods share their entropies, whose error can be tenfold too, and isn't in the spread.", "200 °C": {"log10_of_the_rate_per_s": {"ωB97M-V": -15.8, "PBE0-D3(BJ)": -14.6, "r²SCAN-D4": -13.5, "ωB97M(2)": -16.4, "CCSD(T)": -16.9}, "spread_across_methods_in_powers_of_ten": 3.4, "in_ωB97M-V": {"set_by": "the saddle", "ΔH_kJ_per_mol": 171, "log10_of_the_prefactor_of_exp(−ΔH/RT)_per_s": 3.0}}, "300 °C": {"log10_of_the_rate_per_s": {"ωB97M-V": -12.4, "PBE0-D3(BJ)": -11.4, "r²SCAN-D4": -10.6, "ωB97M(2)": -12.9, "CCSD(T)": -13.3}, "spread_across_methods_in_powers_of_ten": 2.8, "in_ωB97M-V": {"set_by": "the saddle", "ΔH_kJ_per_mol": 171, "log10_of_the_prefactor_of_exp(−ΔH/RT)_per_s": 3.2}}, "400 °C": {"log10_of_the_rate_per_s": {"ωB97M-V": -10.0, "PBE0-D3(BJ)": -9.2, "r²SCAN-D4": -8.5, "ωB97M(2)": -10.4, "CCSD(T)": -10.8}, "spread_across_methods_in_powers_of_ten": 2.4, "in_ωB97M-V": {"set_by": "the saddle", "ΔH_kJ_per_mol": 172, "log10_of_the_prefactor_of_exp(−ΔH/RT)_per_s": 3.3}}}, "species": [{"species": "SbH3", "name": "antimony trihydride", "formula": "H3Sb", "spin": "singlet", "starts_relaxed": {"by the learned potential": 16, "by DFT, until clearly higher": 3}, "in_PBE0-D3(BJ)": {"bonds_to_the_centre": [{"ligand": "H", "count": 3, "distances_Å": {"Sb–H": 1.708}, "bond_order": 0.99, "relaxed_force_constant_N_per_m": 228, "ligand's_intrinsic_charge_e": -0.09}], "angles_degrees": {"H–Sb–H": [92]}, "centre's_charge_e": {"intrinsic": 0.26, "Bader": 0.97}, "dipole_moment_D": 0.26, "highest_filled_level_eV": -7.52, "orbital_gap_eV": 7.17, "zero_point_energy_kJ_per_mol": 50.2, "entropy_at_298_K_J_per_mol_K": 233, "strongest_harmonic_infrared_bands_[cm⁻¹,km/mol]": [[799, 57], [842, 38], [1971, 459]], "atoms_Å": "Sb 0.000 0.000 0.000; H 1.153 -0.791 -0.980; H -1.027 0.261 -1.340; H -0.774 -1.479 0.363"}}, {"species": "H2O", "name": "water", "formula": "H2O", "smiles": "O", "spin": "singlet"}, {"species": "SbH2(OH)", "name": "dihydrido(hydroxo)antimony", "formula": "H3OSb", "spin": "singlet", "starts_relaxed": {"by the learned potential": 24, "by DFT, until clearly higher": 4}, "in_PBE0-D3(BJ)": {"bonds_to_the_centre": [{"ligand": "H", "count": 2, "distances_Å": {"Sb–H": 1.722}, "bond_order": 0.95, "relaxed_force_constant_N_per_m": 215, "ligand's_intrinsic_charge_e": -0.13}, {"ligand": "OH", "count": 1, "distances_Å": {"Sb–O": 1.97}, "bond_order": 0.78, "relaxed_force_constant_N_per_m": 312, "ligand's_intrinsic_charge_e": -0.48}], "angles_degrees": {"H–Sb–H": [90], "H–Sb–O": [97]}, "centre's_charge_e": {"intrinsic": 0.73, "Bader": 1.33}, "dipole_moment_D": 1.4, "highest_filled_level_eV": -7.68, "orbital_gap_eV": 6.41, "zero_point_energy_kJ_per_mol": 69.9, "entropy_at_298_K_J_per_mol_K": 274, "strongest_harmonic_infrared_bands_[cm⁻¹,km/mol]": [[270, 92], [604, 125], [845, 39], [1916, 428], [3902, 69]], "atoms_Å": "Sb 0.000 0.000 0.000; H -0.934 -1.400 0.365; H -1.353 0.680 -0.821; O -0.278 0.923 1.717; H -1.193 0.901 2.002"}}, {"species": "H2", "name": "hydrogen", "formula": "H2", "smiles": "[H][H]", "spin": "singlet"}], "run_times": ["search over shapes, conformers and spins, with the learned potential OrbMol-v2, 4 runs (2 to 5 atoms): 10 to 22 s each on 4 vCPUs (AMD EPYC).", "PBE0-D3(BJ) relaxations and vibrations, in the DFT code, 4 runs (2 to 5 atoms): 3 to 72 s each on 4 vCPUs (AMD EPYC).", "single points in four functionals, with PBE0's charges and bond orders, in the DFT code, 5 runs (2 to 7 atoms): 10 to 48 s each on 4 vCPUs (AMD EPYC).", "PBE0 single points without and with spin–orbit coupling, in the DFT code, 5 runs (2 to 7 atoms): 3 to 7 s each on 4 vCPUs (AMD EPYC).", "CCSD(T) in a triple-zeta basis, and MP2 in a quadruple-zeta one, in the DFT code, 3 runs (2 to 4 atoms): 3 to 7 s each on 4 vCPUs (AMD EPYC).", "CCSD(T) in a triple-zeta basis, and MP2 in a quadruple-zeta one, in the DFT code, 2 runs (5 to 7 atoms): 9 to 15 s each on 8 vCPUs (AMD EPYC).", "search for the saddle point, with the learned potential OrbMol-v2 (7 atoms): 124 s on 4 vCPUs (AMD EPYC).", "PBE0-D3(BJ) saddle search and vibrations, in the DFT code (7 atoms): 153 s on 4 vCPUs (AMD EPYC)."]}